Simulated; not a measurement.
{"formula": "Y2InAl", "space_group": "Amm2", "property": "relaxed structure and formation energy", "method": {"name": "r²SCAN", "program": "dft", "known_error": "On alloys and other crystals with few anions or none in our tests, it missed measured formation enthalpies by 0.05 eV per atom and volumes by 1.5% on average. Its competing phases and elements may have used any of our builds. Put on one zero, their energies agreed within 0.13 meV per atom in nine of ten, but about one magnetic run in fifty ended in another state."}, "notes": ["A learned potential took the relaxation's first steps, and DFT finished it. No distortion of lower symmetry was looked for, except any that an order of spins or orbitals brings, so the crystal may be unstable against one.", "The hull is built from a list of measured and predicted phases of these elements, in the same method. Most of those were relaxed by a learned potential and then loosely by DFT, which in a few left the potential's cell as it was.", "In our tests the cohesive energies of 22 transition metals missed by 0.4 eV per atom on average, and a compound carries its elements' errors in proportion.", "The states at the Fermi level are averaged over about 0.1 eV.", "A label such as Y1 counts that element's sites, in the structure's order.", "The formation energy is relative to hcp Y (ferromagnetic in r²SCAN, unlike the real metal; the moments lower that metal by about 40 meV per Y atom), tetragonal In and fcc Al."], "caution": "Some of these results are doubtful; see the notes after them.", "structure": {"cell": {"a": 4.272, "b": 4.467, "c": 11.284}, "sites": [["Y", "2a", 0, 0, 0], ["Y", "2b", 0.5, 0, 0.279], ["In", "2a", 0, 0, 0.7154], ["Al", "2b", 0.5, 0, 0.5609]], "relaxed_in": "r²SCAN", "before_relaxation": {"source": "a calculated one from the Alexandria database", "space_group": "Amm2", "cell": {"a": 4.217, "b": 4.522, "c": 11.313}, "sites": [["Y", "2a", 0, 0, 0], ["Y", "2b", 0.5, 0, 0.2786], ["In", "2a", 0, 0, 0.717], ["Al", "2b", 0.5, 0, 0.5571]]}}, "values": {"formation_energy_eV_per_atom": -0.536, "energy_above_hull_meV_per_atom": 52, "cohesive_energy_eV_per_atom": 4.09, "band_gap_eV": 0.0, "states_at_fermi_level_per_eV_per_atom": 0.62, "unenhanced_sommerfeld_coefficient_mJ_per_K2_per_mol_of_atoms": 1.46, "density_g_per_cm3": 4.93, "volume_Å3_per_atom": 26.91, "magnetic_order": "ferromagnetic", "kind_of_order_is_decided_in_this_method": true, "net_moment_μB_per_formula_unit": 0.51, "dimensions_of_bonding": 3, "is_polar": true, "nearest_neighbours_Å": {"In–Al": 2.76, "Y–Al": 3.17, "Y–In": 3.17}, "neighbours": {"Y1": "4 Al at 3.17 Å, 3 In (1 at 3.21 and 2 at 3.30 Å) and 6 Y (2 at 3.80 and 4 at 3.97 Å)", "Y2": "4 In at 3.17 Å, 3 Al (1 at 3.18 and 2 at 3.32 Å) and 6 Y (2 at 3.80 and 4 at 3.97 Å)", "In": "2 Al at 2.76 Å (102° apart) and 7 Y (4 at 3.17, 1 at 3.21 and 2 at 3.30 Å)", "Al": "2 In at 2.76 Å (102° apart) and 7 Y (4 at 3.17, 1 at 3.18 and 2 at 3.32 Å)"}, "lowest_mixture_of_other_formulas": [{"formula": "Y3In2", "space_group": "I4/mcm", "share_of_atoms": 0.625, "formation_energy_eV_per_atom": -0.592, "structure_is_by_analogy": true}, {"formula": "YAl2", "space_group": "Fd-3m", "share_of_atoms": 0.375, "formation_energy_eV_per_atom": -0.581, "structure_is_from": "the Materials Project"}], "energy_above_that_mixture_meV_per_atom": 52}, "notes_on_the_results": {"notes": ["Another structure of this formula, one built by analogy with a form of Pm₂InAl, in space group Fm-3m, lies 32 meV per atom above the crystal.", "DFT often gives a metal weak moments that the real one lacks, so this one's may not be real."]}, "run_times": {"relaxation_and_ground_state": ["The learned potential PET-MAD, first guess at the structure, which DFT may not use (4 atoms): 12 s on 4 vCPUs (Intel Xeon).", "r²SCAN single point, 8 runs: from 7 s (4 atoms, 288 k-points, light settings) to 49 s (8 atoms, 144 k-points, spin-polarised, light settings) on 4 vCPUs (Intel Xeon), summing to 3.4 min.", "r²SCAN single point (8 atoms, 144 k-points, spin-polarised, light settings): 8 s on 16 vCPUs (Intel Xeon).", "r²SCAN relaxation, 3 runs (4 atoms): from 17 s (1,944 k-points, 5 steps) to 65 s (1,944 k-points, spin-polarised, 6 steps) on 16 vCPUs (Intel Xeon), summing to 1.7 min.", "r²SCAN single point with band energies (4 atoms, 1,944 k-points, bands at 351 k-points, spin-polarised): 32 s on 16 vCPUs (Intel Xeon).", "Together these used 53 vCPU-minutes."]}}